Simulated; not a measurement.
{"formula": "BaNd2CoO5", "space_group": "Immm", "property": "surface energy and band edges", "of": {"face": "(0 1 3)", "terminations": ["O, with O at 0.41 Å and Nd at 0.65 Å beneath it as cut", "CoO, with O at 0.64 Å beneath it as cut"]}, "method": {"name": "r²SCAN+U (U = 2.3 eV on Co) on a slab, with HSE06 for the band edges that are marked so", "program": "our DFT code", "known_error": "Magnets with a gap are untested, and on ten faces of other crystals ionisation energies were on average 0.8 eV too low in r²SCAN and 0.4 eV off in HSE06, and up to 1.7 and 1.1 too low. No slab in those tests had a U."}, "notes": ["The slab was started in the crystal's magnetic order, and no other was tried at the face.", "The moments are sizes, for each element's outermost atoms, however deep those lie. Each is within a sphere whose radius is about 0.4 of its atom's shortest bond, so a change in that bond at the face changes the value by that alone.", "The cut breaks 12.2 Ba–O (2.98 to 3.00 Å), 7.3 Nd–O (2.36 to 2.41 Å) and 4.9 Co–O (2.26 Å) bonds per nm², for the two new faces together.", "The slab's two sides differ, so its energy and stress are their means, and any pair of numbers is in the order of the terminations.", "In the slab's middle, the orbitals that have a U started from the crystal's own filling. Near its faces they went on from a thinner slab's, which had started from that too. The free atoms were slightly shaken. The outer ions' other fillings weren't searched, and one may lie lower.", "The band edges leave out the 4f levels of Nd, which may really lie in the gap and set the ionisation energy or the affinity.", "The slab is bare and stoichiometric. A learned potential (PET-OMat) chose its cut and starting positions, from which r²SCAN+U relaxed it, with its middle held. A reconstruction may have been missed.", "The remaining notes are on the crystal's structure and ground state.", "Nd is calculated as trivalent, with its 4f electrons held in the core, so their moment and levels are left out. Its PAW file is pslibrary's, regenerated with an added f projector that was set by agreement with VASP.", "In our tests on oxides, the gap in r²SCAN with a U missed measured ones by 0.5 eV on average, and was about as often too wide as too narrow.", "r²SCAN+U can choose the wrong magnetic order, or give one to a crystal that really has none."], "caution": "Some of these results are doubtful; see the notes after them.", "structure": {"cell": {"a": 3.818, "b": 5.963, "c": 11.87}, "sites": [["Ba", "2a", 0, 0, 0], ["Nd", "4j", 0.5, 0, 0.2971], ["Co", "2c", 0.5, 0.5, 0], ["O", "2d", 0.5, 0, 0.5], ["O", "8l", 0, 0.2428, 0.3543]], "relaxed_in": "r²SCAN+U (U = 2.3 eV on Co)", "starting_structure": "a measured one from the Crystallography Open Database", "slab": {"atoms": 108, "thickness_A": 19.8, "surface_cell": {"a": 7.64, "b": 10.9, "gamma": 79.9}}}, "values": {"mean_surface_energy_J_per_m2": 0.92, "ionisation_energy_eV": [3.98, 4.33], "electron_affinity_eV": [1.76, 2.11], "ionisation_energy_hse06_eV": [4.45, 4.76], "electron_affinity_hse06_eV": [1.43, 1.74], "mean_tensile_surface_stress_averaged_over_directions_N_per_m": 2.1, "outer_atoms_move_out_from_slab_middle_A": [{"O": -0.27}, {"Co": -0.09, "O": -0.07}], "moment_within_spheres_of_topmost_atoms_μB": [{"Co": 2.46}, {"Co": 2.46}], "their_moment_within_spheres_in_the_crystal_μB": [{"Co": 2.47}, {"Co": 2.47}]}, "ground_state": {"method": "r²SCAN+U", "program": "our DFT code", "energy_above_hull_meV_per_atom": 0, "magnetic_order_without_4f_moments": "antiferromagnetic"}, "notes_on_the_results": {"notes": ["In HSE06 the crystal and the slab may have their open shells in different states, so its band edges are less sure."]}, "run_times": {"this_property": ["The learned potential PET-OMat, first guess at the structure, which DFT may not use (18 atoms): 9 s on 4 vCPUs (AMD EPYC).", "The learned potential PET-OMat, screening and relaxations of candidate slabs, 6 runs: from 9 s (at most 96 atoms) to 7.0 min (at most 96 atoms, 12 faces) on 16 vCPUs, summing to 14 min.", "Our DFT code, r²SCAN+U single point, 11 runs (spin-polarised): from 32 s (18 atoms, 52 k-points) to 9.7 min (162 atoms, 4 k-points, cell with vacuum) on 16 vCPUs (Intel Xeon), summing to 32 min.", "Our DFT code, r²SCAN+U single point, 2 runs (18 atoms, spin-polarised): 62 s (45 k-points) and 69 s (48 k-points) on 4 vCPUs (Intel Xeon).", "Our DFT code, r²SCAN+U relaxation in a fixed cell, 9 runs (spin-polarised): from 32 s (18 atoms, 45 k-points, 5 steps) to 42 min (108 atoms, 3 k-points, cell with vacuum, 16 steps) on 16 vCPUs (Intel Xeon), summing to 1.8 h.", "Our DFT code, r²SCAN+U single point with band energies, 3 runs (spin-polarised, cell with vacuum): from 2.9 min (54 atoms, 9 k-points, bands at 20 k-points) to 19 min (162 atoms, 4 k-points, bands at 14 k-points) on 16 vCPUs (Intel Xeon), summing to 28 min.", "Our DFT code, r²SCAN+U single point with band energies (18 atoms, 30 k-points, bands at 1 k-point, spin-polarised): 42 s on 4 vCPUs (Intel Xeon).", "Our DFT code, HSE06 single point with band energies (18 atoms, 30 k-points, bands at 2 k-points, spin-polarised): 5.3 min on 16 vCPUs (Intel Xeon).", "Our DFT code, HSE06 single point (72 atoms, 4 k-points, spin-polarised, cell with vacuum): 4.8 h on 32 vCPUs (Intel Xeon).", "Our DFT code, HSE06 single point (36 atoms, 4 k-points, spin-polarised, cell with vacuum): 85 min on 16 vCPUs (Intel Xeon).", "Our DFT code, HSE06 single point, with its SCF unconverged (108 atoms, 3 k-points, spin-polarised, cell with vacuum): 64 min on 32 vCPUs (Intel Xeon).", "Our DFT code, HSE06 single point, out of memory (108 atoms, 3 k-points, spin-polarised, cell with vacuum): 27 s on 16 vCPUs (Intel Xeon).", "Together these used 260 vCPU-hours.", "These runs were for 3 cuts of its faces together."]}}